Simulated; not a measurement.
{"formula": "Nb5Ru10ZnB4", "space_group": "P4/m", "property": "optical response and colour of a metal", "method": {"name": "r²SCAN", "program": "dft", "known_error": "In our tests on 21 metals, its reflectance near 633 nm missed the measured one by 4 percentage points in the median, but by 19 to 28 in copper, TiN and AuAl₂, and in an earlier test by 38 in VN."}, "notes": ["The spectrum is that of independent particles, without local fields or spin–orbit coupling. The free electrons' damping isn't calculated, but taken as 0.1 eV. The transitions between bands are smeared by 0.1 eV, and their lifetimes, which would smooth peaks and dips, are left out.", "A reflectance is a flat surface's at normal incidence, and the colour is that of its mirror reflection in daylight. They and ε are means over polarisations. The film is free-standing and has that mean ε, and the sunlight is AM1.5G. The sphere is far smaller than the wavelength, and a value for a range is a mean over photon energy.", "The lowest plasmon is taken as the first energy at which ε₁ rises through zero with an ε₂ under 2, or under 5 if that zero is sharp."], "values": {"unscreened_plasma_energy_of_free_electrons_eV": 3.36, "least_unscreened_plasma_energy_over_polarisations_eV": 2.35, "polarisation_of_plasmon_and_onset": "along c", "lowest_plasmon_eV": null, "interband_onset_eV": null, "reflectance_percent": {"450 nm": 57, "550 nm": 56, "633 nm": 56, "650 nm": 56}, "permittivity_at_633_nm": {"ε1": 20, "ε2": 30}, "interband_ε2": {"0.5 eV": 23, "0.75 eV": 13, "1 eV": 13, "1.25 eV": 20, "1.5 eV": 26, "2 eV": 30, "3 eV": 30, "5 eV": 14}, "colour_CIELAB": {"L*": 80, "a*": -1, "b*": 0, "C*": 1}, "sunlight_absorbed_by_an_opaque_piece_percent": 45, "daylight_through_a_10_nm_film_percent": 12, "width_of_hyperbolic_range_eV": 0.0, "absorption_of_a_small_sphere_in_water_um2_per_um3": {"400 to 700 nm": 6.7, "700 to 1350 nm": 2.3}, "mean_interband_ε2_from_800_to_2500_nm": 18}, "structure": {"cell": {"a": 9.301, "c": 3.009}, "sites": [["Nb", "1a", 0, 0, 0], ["Nb", "4j", 0.1797, 0.326, 0], ["Ru", "2f", 0, 0.5, 0.5], ["Ru", "4k", 0.0718, 0.7811, 0.5], ["Ru", "4k", 0.2852, 0.5712, 0.5], ["Zn", "1c", 0.5, 0.5, 0], ["B", "4j", 0.1304, 0.6164, 0]], "relaxed_in": "r²SCAN", "starting_structure": "a guess, made by putting other elements into another crystal's structure, and relaxing or resizing it with learned potentials"}, "ground_state": {"method": "r²SCAN", "program": "dft", "energy_above_hull_meV_per_atom": 0, "magnetic_order": "none"}, "notes_on_the_results": {"notes": ["The free electrons' plasma energy is 3.36 eV (2.3 across c and 4.8 along c). The plasmon is given for light polarised along c, where the crystal conducts best. That polarisation's ε₁ first rises through zero at 0.80 eV, but with an ε₂ of 11 that is too damped to count as a plasmon. That polarisation has no plasmon up to 24 eV.", "Up to 8 eV, the mean ε₂ of the transitions between bands has a local peak of 33 at 2.4 eV. For light polarised along c, the ε₂ of the transitions between bands is already over 1 at 0.3 eV, the lowest energy that is looked at, so no onset is given.", "Between 0.5 and 5 eV, a small sphere of it in water absorbs with its most prominent peak at 0.78 eV, where its cross-section for each volume is 3.9 μm² per μm³ and ε is −2.3 + 11i for the polarisation that absorbs most. By 5 eV that cross-section has risen further, to 37. The sphere's plasmon needs ε₁ near −3.5 and a small ε₂.", "From 3.63 eV to 3.88 eV, ε₁ is negative for one polarisation and positive for another, and that is the widest of several such stretches. But to count as hyperbolic it has to be larger in size than ε₂ in both, and no such range is 0.05 eV wide. Within that stretch it comes nearest at 3.79 eV, where ε is −4.3 + 23i across c and 0.63 + 24i along c."]}, "run_times": {"this_property": ["r²SCAN single point with independent-particle optics (20 atoms, 224 k-points, 112-point k-mesh for the optics, 285 bands, k·p interpolation between the k-points): 72 s on 16 vCPUs (AMD EPYC)."]}}